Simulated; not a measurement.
{"subject": "A step of wet etching: the Si–Si bond of Si(SiH₃)F₂–SiH₃, attacked in water by HF₂⁻, with 1 further water molecule", "context": "The cluster is a free molecule that stands for one site of silicon, with no lattice to hold it. The etchant is met in buffered and dilute HF. Clusters and etchants are crossed systematically, so this needn't be a workable etch, and one step's rate isn't a film's etch rate.", "cluster_smiles": "F[Si:1](F)([SiH3])[SiH3:2]", "etchant_smiles": "[F-:3].F", "numbered_atoms": "1 is the centre, 2 leaves it, and 3 or an atom like it attacks. Protons on N, O, S and halogens are free to move, so the names are of the starting forms.", "total_charge": -1, "method": {"search": "A learned potential (OrbMol-v2), with a correction for the solvent that we fitted to DFT, searched at random for the complexes, intermediates and saddles, with protons passing directly or by way of the other molecules. It kept only paths on which the named etchant breaks the named bond, though a water may bind the centre too, and which leave the cluster's other bonds whole. So an attack by another of the molecules, on another bond or on a capping group may be faster. Most of that search ran on a quicker network that we taught to copy the potential, which then refined the lowest. All structures are closed shells, so no path by way of radicals, or of the solid's own electrons and holes, was searched.", "structures_and_vibrations": "B3LYP-D4 in PySCF, in a C-PCM continuum of water with SMD's radii (but at least 2 Å for metals), then converged the lowest candidates, followed each saddle downhill to both its ends by relaxations in short steps, and gave the vibrations, by differences of its forces. Its basis is def2-SVP on H to F, and def2-TZVP on heavier atoms without the main groups' f functions, with diffuse functions on N, chalcogens and halogens. Every structure, vibration and energy here is from DFT or beyond. ", "energies": "Final energies are single points by PySCF, in the def2-TZVPD basis with density fitting, in SMD's continuum of water at 25 °C, with SMD18's radii for Br and I and at least 2 Å for each metal. Elements past Kr have def2's scalar-relativistic core potentials, and there is no other relativity, no spin–orbit coupling and no counterpoise correction. The second continuum is C-PCM, with 1.2 times the van der Waals radii (1.32 Å for H, and at least 2.4 Å for metals) and no surface tensions. The values in a vacuum are on the same structures. There most ions with two or more negative charges don't bind their last electrons, which only the basis holds in. CCSD(T) is a composite estimate of its basis limit in a vacuum, with ωB97M-V's solvation energy added: Hartree–Fock in quadruple zeta, MP2's correlation extrapolated from triple and quadruple zeta (both by PySCF), and Psi4's DLPNO-CCSD(T) less its local MP2 in triple zeta, with its normal cut-offs, but for a tight one on pairs and looser ones on triples. The bases are jun-cc-pV(n+d)Z for H, B to F and Al to Cl, cc-pwCVnZ for the d block, and aug-cc-pwCVnZ less its highest diffuse shell for the heavier p block, with core potentials from Cu on. The d block's outer cores and the heavier p block's d shells are correlated, and other cores are frozen. On 14 small reactions of ours, the local approximation was 0.014 eV (0.6% of their mean size) from canonical CCSD(T) on average, and at most 0.04 eV (3%), and bound every complex a little too weakly.", "charges_and_bond_orders": "Charges, Wiberg's bond orders (both in intrinsic atomic orbitals) and frontier levels are ωB97M-V's in SMD. Atoms are numbered by their lines in that point's own structure, and angles are in degrees.", "free_energies": "A free energy adds to each method's energy the zero-point and thermal terms of a rigid rotor and harmonic oscillator, with Grimme's free-rotor entropy for soft modes, at 1 mol/L. Each state is the lowest arrangement that was found for it, with no symmetry number or entropy of conformers, so values are for one bond. Changes of conformer and of hydrogen bonds, the moves of protons away from an intermediate's centre or within the reactants' and products' complexes, and a metal's uptake of water are all taken to be fast.", "barriers_and_rates": "The barrier is the largest rise in free energy along the path, from the separate reactants, their complex, or any intermediate that is reached before that rise's top. B3LYP-D4, with estimated thermal terms, judges which minima off the path are so reached. But where such a minimum seemed deep enough to raise the barrier, and its way in lay within about 30 kJ/mol of that top, ωB97M-V at 25 °C settles it for all methods. Every method's barrier is along the path that is lowest by ωB97M-V, which needn't be its own lowest. Rates are Eyring's, with no tunnelling or recrossing. The continuum is that of pure water at 25 °C at every temperature, which is a rough stand-in for a hot or concentrated bath, and its own entropy is counted in the energy. Bringing molecules together costs a gas's entropy here, so a barrier from the separate reactants probably grows too fast with temperature, by roughly 15 kJ/mol in 100 K, and these rates give no reliable activation energy."}, "known_errors": "These calculations missed their check against measurements, in every method. On 31 measured rates of molecules in water, ωB97M-V's barriers are 13 kJ/mol (17%) off on average, which is over a hundredfold in rate. It orders 49 of 53 clearly different pairs of molecules' rates rightly, but its differences are about as far off as the measured ones are large. Against 19 etch rates of Si, Ge and their compounds, each taken as one site's barrier, it's 27 kJ/mol (30%) off, and orders only 16 of 21 clear pairs rightly, so it doesn't predict selectivities. Its 22 activation energies are 30 kJ/mol (51%) too low on average. No molecule tested an oxidation, fluoride's attack on Si, or any bond of Si or Ge but Si–O, and nothing tested HfO₂, ZrO₂, a low-k film or any III–V compound but AlN. For Si–Si and Si–H bonds, ωB97M-V's barriers are 4 kJ/mol (5%) off on average against five etch rates of silicon, in baths with no oxidant. The continuum alone hydrates a small ion too weakly, so with few waters the separate reactants lie too high, by tens of kJ/mol where there are none, and the levels above them are too low. The barrier can still be much higher, with so little water to carry a proton or hydrate the group that leaves. In our own tests, three new searches in place of the one, with an earlier and less thorough way of following them up, moved 102 barriers by 4 kJ/mol (6%) on average, 13 of them by over 10, and by at most 26. Converging and vibrating the structures again in a triple-zeta basis on every atom moved 21 smaller cases' barriers by 1.2 kJ/mol (1.4%) on average, and by at most 4. The forces leave out the grid's response. Adding it, on a finer grid, moved 34 structures' free energies by 0.3 kJ/mol on average (0.4% of a typical barrier), and by at most 3.", "separate_reactants": {"about": "The zero of every level is the cluster alone at 1 mol/L, and the etchant together with its waters at 1 mol/L, each in the continuum.", "cluster": {"centre": "Si2", "centre's_charge": 1.17, "centre's_neighbours": [{"atoms": "Si2–Si5", "group": "SiH₃, which leaves", "length_ang": 2.356, "bond_order": 0.94, "charge": 0.35}, {"atoms": "Si2–F1", "group": "F", "length_ang": 1.63, "bond_order": 0.62, "charge": -0.58, "hydrogen_bonds_accepted": 0, "angle_from_the_leaving_atom": 108}, {"atoms": "Si2–F3", "group": "F", "length_ang": 1.63, "bond_order": 0.62, "charge": -0.58, "hydrogen_bonds_accepted": 0, "angle_from_the_leaving_atom": 108}, {"atoms": "Si2–Si4", "group": "SiH₃", "length_ang": 2.356, "bond_order": 0.94, "charge": 0.35, "angle_from_the_leaving_atom": 120}], "highest_filled_eV": -9.652, "lowest_empty_eV": 0.825}, "etchant_with_its_waters": {"molecules": "HF₂⁻ + H₂O", "highest_filled_eV": -11.22, "imaginary_modes_counted_as_real_per_cm": ["16i"]}}, "mechanism": "associative: the centre takes a new group, and the bond breaks afterwards", "lowest_path_found": [{"point": "the reactants' complex", "molecules": "Si₃H₆F₂ + HF₂⁻ + H₂O", "free_energy_at_25_C_kJ_per_mol": {"ωB97M-V": 26.8, "PBE0-D3(BJ)": 32.2, "r²SCAN-D4": 27.4, "LC-ωPBE-D3(BJ)": 31.3, "CCSD(T)": 33.6, "ωB97M-V in C-PCM": 23.7}, "energy_without_thermal_terms_by_ωB97M-V_kJ_per_mol": -29.4, "centre": "Si2", "centre's_charge": 1.16, "centre's_neighbours": [{"atoms": "Si2–Si5", "group": "SiH₃, which leaves", "length_ang": 2.348, "bond_order": 0.94, "charge": 0.36}, {"atoms": "Si2–F1", "group": "F", "length_ang": 1.652, "bond_order": 0.58, "charge": -0.61, "hydrogen_bonds_accepted": 0, "angle_from_the_leaving_atom": 105}, {"atoms": "Si2–F3", "group": "F", "length_ang": 1.633, "bond_order": 0.61, "charge": -0.59, "hydrogen_bonds_accepted": 0, "angle_from_the_leaving_atom": 111}, {"atoms": "Si2–Si4", "group": "SiH₃", "length_ang": 2.348, "bond_order": 0.94, "charge": 0.35, "angle_from_the_leaving_atom": 123}]}, {"point": "held point 1", "what": "No lower saddle was found for this part, in which Si2–F6 forms and H15 moves from F6 to F7. In its place this is the structure relaxed with Si2–F6 held apart, from which DFT falls to the bonded side when it's let go.", "force_left_on_that_bond_eV_per_ang": 0.09, "free_energy_at_25_C_kJ_per_mol": {"ωB97M-V": 26.7, "PBE0-D3(BJ)": 31.5, "r²SCAN-D4": 25.7, "LC-ωPBE-D3(BJ)": 32.2, "CCSD(T)": 30.8, "ωB97M-V in C-PCM": 30.5}, "energy_without_thermal_terms_by_ωB97M-V_kJ_per_mol": -26.3, "note": "By ωB97M-V, with the thermal terms, it lies under a neighbouring minimum, and so is no barrier from that side.", "centre": "Si2", "centre's_charge": 1.16, "centre's_neighbours": [{"atoms": "Si2–Si5", "group": "SiH₃, which leaves", "length_ang": 2.354, "bond_order": 0.94, "charge": 0.36}, {"atoms": "Si2–F1", "group": "F", "length_ang": 1.64, "bond_order": 0.6, "charge": -0.58, "hydrogen_bonds_accepted": 1, "angle_from_the_leaving_atom": 107}, {"atoms": "Si2–F3", "group": "F", "length_ang": 1.634, "bond_order": 0.62, "charge": -0.59, "hydrogen_bonds_accepted": 0, "angle_from_the_leaving_atom": 107}, {"atoms": "Si2–Si4", "group": "SiH₃", "length_ang": 2.354, "bond_order": 0.94, "charge": 0.37, "angle_from_the_leaving_atom": 123}, {"atoms": "Si2–F6", "group": "FH", "length_ang": 3.277, "bond_order": 0, "charge": -0.63, "hydrogen_bonds_accepted": 0, "angle_from_the_leaving_atom": 64}]}, {"point": "intermediate 1", "what": "an adduct", "molecules": "Si₃H₆F₃⁻ + HF + H₂O", "free_energy_at_25_C_kJ_per_mol": {"ωB97M-V": -4.5, "PBE0-D3(BJ)": 4.0, "r²SCAN-D4": -3.2, "LC-ωPBE-D3(BJ)": 3.7, "CCSD(T)": 2.3, "ωB97M-V in C-PCM": -4.7}, "energy_without_thermal_terms_by_ωB97M-V_kJ_per_mol": -63.6, "centre": "Si2", "centre's_charge": 1.22, "centre's_neighbours": [{"atoms": "Si2–Si5", "group": "SiH₃, which leaves", "length_ang": 2.356, "bond_order": 0.92, "charge": 0.3}, {"atoms": "Si2–F1", "group": "F", "length_ang": 1.74, "bond_order": 0.46, "charge": -0.66, "hydrogen_bonds_accepted": 0, "angle_from_the_leaving_atom": 90}, {"atoms": "Si2–F3", "group": "F", "length_ang": 1.659, "bond_order": 0.58, "charge": -0.61, "hydrogen_bonds_accepted": 0, "angle_from_the_leaving_atom": 117}, {"atoms": "Si2–Si4", "group": "SiH₃", "length_ang": 2.354, "bond_order": 0.92, "charge": 0.31, "angle_from_the_leaving_atom": 126}, {"atoms": "Si2–F7", "group": "F", "length_ang": 1.809, "bond_order": 0.4, "charge": -0.63, "hydrogen_bonds_accepted": 1, "angle_from_the_leaving_atom": 92}]}, {"point": "saddle 1", "what": "Between the two ends of its descents, Si2–Si5 breaks.", "unstable_mode_per_cm": "79i", "that_mode_mostly_changes": ["Si2–Si5"], "free_energy_at_25_C_kJ_per_mol": {"ωB97M-V": 49.5, "PBE0-D3(BJ)": 64.2, "r²SCAN-D4": 50.9, "LC-ωPBE-D3(BJ)": 77.7, "CCSD(T)": 57.9, "ωB97M-V in C-PCM": 49.6}, "energy_without_thermal_terms_by_ωB97M-V_kJ_per_mol": -3.7, "centre": "Si2", "centre's_charge": 1.65, "centre's_neighbours": [{"atoms": "Si2–Si5", "group": "SiH₃, which leaves", "length_ang": 3.732, "bond_order": 0.04, "charge": -0.28}, {"atoms": "Si2–F1", "group": "F", "length_ang": 1.609, "bond_order": 0.63, "charge": -0.58, "hydrogen_bonds_accepted": 0, "angle_from_the_leaving_atom": 76}, {"atoms": "Si2–F3", "group": "F", "length_ang": 1.613, "bond_order": 0.63, "charge": -0.58, "hydrogen_bonds_accepted": 0, "angle_from_the_leaving_atom": 176}, {"atoms": "Si2–Si4", "group": "SiH₃", "length_ang": 2.337, "bond_order": 0.93, "charge": 0.36, "angle_from_the_leaving_atom": 75}, {"atoms": "Si2–F6", "group": "F", "length_ang": 1.601, "bond_order": 0.64, "charge": -0.57, "hydrogen_bonds_accepted": 0, "angle_from_the_leaving_atom": 74}]}, {"point": "intermediate 2", "what": "an intermediate with the bond broken and a new group on the centre", "molecules": "Si₂H₃F₃ + SiH₃⁻ + HF + H₂O", "free_energy_at_25_C_kJ_per_mol": {"ωB97M-V": 44.2, "PBE0-D3(BJ)": 60.0, "r²SCAN-D4": 45.5, "LC-ωPBE-D3(BJ)": 73.4, "CCSD(T)": 53.8, "ωB97M-V in C-PCM": 45.6}, "energy_without_thermal_terms_by_ωB97M-V_kJ_per_mol": -9.5, "centre": "Si2", "centre's_charge": 1.66, "centre's_neighbours": [{"atoms": "Si2–Si5", "group": "SiH₃, which leaves", "length_ang": 3.993, "bond_order": 0, "charge": -0.26}, {"atoms": "Si2–F1", "group": "F", "length_ang": 1.602, "bond_order": 0.64, "charge": -0.57, "hydrogen_bonds_accepted": 0, "angle_from_the_leaving_atom": 61}, {"atoms": "Si2–F3", "group": "F", "length_ang": 1.61, "bond_order": 0.64, "charge": -0.58, "hydrogen_bonds_accepted": 0, "angle_from_the_leaving_atom": 159}, {"atoms": "Si2–Si4", "group": "SiH₃", "length_ang": 2.33, "bond_order": 0.93, "charge": 0.36, "angle_from_the_leaving_atom": 69}, {"atoms": "Si2–F6", "group": "F", "length_ang": 1.615, "bond_order": 0.62, "charge": -0.59, "hydrogen_bonds_accepted": 0, "angle_from_the_leaving_atom": 96}]}, {"point": "saddle 2", "what": "Between the two ends of its descents, Si2–F7 forms, H15 moves from F7 to O8 and H16 moves from O8 to Si5.", "unstable_mode_per_cm": "314i", "that_mode_mostly_changes": ["O8–H15", "F7–H15", "Si5–H16", "O8–H16"], "free_energy_at_25_C_kJ_per_mol": {"ωB97M-V": 44.1, "PBE0-D3(BJ)": 57.9, "r²SCAN-D4": 39.0, "LC-ωPBE-D3(BJ)": 70.4, "CCSD(T)": 58.4, "ωB97M-V in C-PCM": 46.2}, "energy_without_thermal_terms_by_ωB97M-V_kJ_per_mol": -4.2, "note": "By ωB97M-V, with the thermal terms, it lies under a neighbouring minimum, and so is no barrier from that side.", "centre": "Si2", "centre's_charge": 1.65, "centre's_neighbours": [{"atoms": "Si2–Si5", "group": "SiH₃, which leaves", "length_ang": 4.008, "bond_order": 0, "charge": -0.19}, {"atoms": "Si2–F1", "group": "F", "length_ang": 1.606, "bond_order": 0.64, "charge": -0.57, "hydrogen_bonds_accepted": 0, "angle_from_the_leaving_atom": 57}, {"atoms": "Si2–F3", "group": "F", "length_ang": 1.612, "bond_order": 0.63, "charge": -0.58, "hydrogen_bonds_accepted": 0, "angle_from_the_leaving_atom": 157}, {"atoms": "Si2–Si4", "group": "SiH₃", "length_ang": 2.328, "bond_order": 0.93, "charge": 0.36, "angle_from_the_leaving_atom": 71}, {"atoms": "Si2–F6", "group": "F", "length_ang": 1.627, "bond_order": 0.6, "charge": -0.6, "hydrogen_bonds_accepted": 0, "angle_from_the_leaving_atom": 98}, {"atoms": "Si2–F7", "group": "F", "length_ang": 2.479, "bond_order": 0.12, "charge": -0.61, "hydrogen_bonds_accepted": 1, "angle_from_the_leaving_atom": 80}], "other_changing_bonds": [{"atoms": "Si5–H16", "length_ang": 2.075, "bond_order": 0.33}, {"atoms": "F7–H15", "length_ang": 1.15, "bond_order": 0.4}, {"atoms": "O8–H15", "length_ang": 1.203, "bond_order": 0.43}, {"atoms": "O8–H16", "length_ang": 1.085, "bond_order": 0.57}]}, {"point": "the products' complex", "molecules": "Si₂H₃F₄⁻ + SiH₄ + H₂O", "free_energy_at_25_C_kJ_per_mol": {"ωB97M-V": -150.3, "PBE0-D3(BJ)": -117.3, "r²SCAN-D4": -139.5, "LC-ωPBE-D3(BJ)": -127.5, "CCSD(T)": -145.5, "ωB97M-V in C-PCM": -145.4}, "energy_without_thermal_terms_by_ωB97M-V_kJ_per_mol": -203.4, "centre": "Si2", "centre's_charge": 1.69, "centre's_neighbours": [{"atoms": "Si2–Si5", "group": "SiH₄, which leaves", "length_ang": 4.146, "bond_order": 0, "charge": 0.58}, {"atoms": "Si2–F1", "group": "F", "length_ang": 1.703, "bond_order": 0.5, "charge": -0.65, "hydrogen_bonds_accepted": 0}, {"atoms": "Si2–F3", "group": "F", "length_ang": 1.644, "bond_order": 0.6, "charge": -0.6, "hydrogen_bonds_accepted": 0}, {"atoms": "Si2–Si4", "group": "SiH₃", "length_ang": 2.345, "bond_order": 0.89, "charge": 0.26}, {"atoms": "Si2–F6", "group": "F", "length_ang": 1.644, "bond_order": 0.59, "charge": -0.6, "hydrogen_bonds_accepted": 0}, {"atoms": "Si2–F7", "group": "F", "length_ang": 1.748, "bond_order": 0.45, "charge": -0.63, "hydrogen_bonds_accepted": 1}]}], "barrier": {"at_25_C_kJ_per_mol": {"ωB97M-V": 54.0, "PBE0-D3(BJ)": 64.2, "r²SCAN-D4": 54.1, "LC-ωPBE-D3(BJ)": 77.7, "CCSD(T)": 58.4, "ωB97M-V in C-PCM": 54.2}, "range_over_the_methods_kJ_per_mol": 23.7, "that_range_as_percent_of_ωB97M-V's_barrier": 44, "by_ωB97M-V_it_runs": "from intermediate 1 to saddle 1", "its_parts_by_ωB97M-V_kJ_per_mol": {"energy_in_a_vacuum": 54.1, "the_continuum": 5.8, "zero_point_energy": -7.1, "thermal_enthalpy": -1.0, "minus_T_times_entropy": 2.2}, "the_same_rise_by_the_structures'_B3LYP-D4_kJ_per_mol": 74.7}, "rates": [{"celsius": 25, "barrier_by_ωB97M-V_kJ_per_mol": 54.0, "log10_of_the_rate_per_second_with_1_mol_per_L_of_etchant": {"ωB97M-V": 3.3, "PBE0-D3(BJ)": 1.5, "r²SCAN-D4": 3.3, "LC-ωPBE-D3(BJ)": -0.8, "CCSD(T)": 2.6, "ωB97M-V in C-PCM": 3.3}, "log10_of_the_dilute_rate_constant_from_the_separate_reactants_by_ωB97M-V_L_per_mol_s": 4.1}, {"celsius": 80, "barrier_by_ωB97M-V_kJ_per_mol": 58.8, "log10_of_the_rate_per_second_with_1_mol_per_L_of_etchant": {"ωB97M-V": 4.2, "PBE0-D3(BJ)": 2.0, "r²SCAN-D4": 4.0, "LC-ωPBE-D3(BJ)": 0.0, "CCSD(T)": 2.8, "ωB97M-V in C-PCM": 4.2}}], "another_path": {"mechanism": "associative: the centre takes a new group, and the bond breaks afterwards", "points": ["the reactants' complex", "held point 1", "intermediate 1", {"point": "saddle 3", "what": "Between the two ends of its descents, Si2–O8 forms, Si2–Si5 breaks and H16 moves from O8 to Si5.", "unstable_mode_per_cm": "1241i", "that_mode_mostly_changes": ["O8–H16", "Si5–H16"], "free_energy_at_25_C_kJ_per_mol": {"ωB97M-V": 57.1, "PBE0-D3(BJ)": 62.0, "r²SCAN-D4": 46.7, "LC-ωPBE-D3(BJ)": 74.7, "CCSD(T)": 66.7, "ωB97M-V in C-PCM": 57.4}, "energy_without_thermal_terms_by_ωB97M-V_kJ_per_mol": 22.2, "centre": "Si2", "centre's_charge": 1.68, "centre's_neighbours": [{"atoms": "Si2–Si5", "group": "SiH₃, which leaves", "length_ang": 3.947, "bond_order": 0, "charge": -0.03}, {"atoms": "Si2–F1", "group": "F", "length_ang": 1.601, "bond_order": 0.65, "charge": -0.57, "hydrogen_bonds_accepted": 0, "angle_from_the_leaving_atom": 66}, {"atoms": "Si2–F3", "group": "F", "length_ang": 1.603, "bond_order": 0.65, "charge": -0.58, "hydrogen_bonds_accepted": 0, "angle_from_the_leaving_atom": 86}, {"atoms": "Si2–Si4", "group": "SiH₃", "length_ang": 2.336, "bond_order": 0.93, "charge": 0.35, "angle_from_the_leaving_atom": 71}, {"atoms": "Si2–F6", "group": "F", "length_ang": 1.608, "bond_order": 0.64, "charge": -0.58, "hydrogen_bonds_accepted": 0, "angle_from_the_leaving_atom": 168}], "other_changing_bonds": [{"atoms": "Si5–H16", "length_ang": 1.868, "bond_order": 0.53}, {"atoms": "O8–H16", "length_ang": 1.222, "bond_order": 0.41}]}, "the products' complex"], "barrier_at_25_C_kJ_per_mol": {"ωB97M-V": 61.5, "PBE0-D3(BJ)": 62.0, "r²SCAN-D4": 49.9, "LC-ωPBE-D3(BJ)": 74.7, "CCSD(T)": 66.7, "ωB97M-V in C-PCM": 62.1}}, "net_reaction": {"about": "That bond's reaction with the neutral reagent, between separate molecules in the continuum with no explicit water, each at 1 mol/L but for water, which is pure. Against eight measured equilibria, ωB97M-V's net reactions are 28 kJ/mol (109%) too favourable for the four in which HF replaces a borate's OH, and 6 (47%) off on average for the rest. Against the NBS tables (Wagman et al., J. Phys. Chem. Ref. Data 11, Suppl. 2, 1982), ωB97M-V in SMD hydrates a lone HF 14 kJ/mol (43%) too weakly, and a water 4 kJ/mol (16%) too strongly, which by itself makes the side with HF too high.", "smiles": "F + F[Si](F)([SiH3])[SiH3] >> F[Si](F)(F)[SiH3] + [SiH4]", "free_energy_at_25_C_kJ_per_mol": {"ωB97M-V": -158.3, "PBE0-D3(BJ)": -135.7, "r²SCAN-D4": -154.2, "LC-ωPBE-D3(BJ)": -142.3, "CCSD(T)": -155.2, "ωB97M-V in C-PCM": -159.9}, "energy_without_thermal_terms_by_ωB97M-V_kJ_per_mol": -152.3}, "other_saddles_or_held_points": {"about": "These are the structures' own B3LYP-D4 energies, with no thermal terms, above the reactants' complex. None is on the paths above.", "list": [{"between": ["intermediate 2", "an intermediate with the bond broken and a new group on the centre"], "is_a_saddle": true, "energy_kJ_per_mol": 81.1, "changing_bonds_ang": ["Si–F 2.21", "F–H 1.16", "O–H 1.19"]}, {"between": ["intermediate 1", "an intermediate with the bond broken and a new group on the centre"], "is_a_saddle": true, "energy_kJ_per_mol": 84.0, "changing_bonds_ang": ["Si–F 2.22", "F–H 1.17", "O–H 1.18"]}]}, "starts_in_the_search": 8576, "series": ["Si–SiH₃, with F or SiH₃ on the centre, in which what changes is the number of SiH₃ groups on the centre", "Si(SiH₃)–SiH₃, with H or F on the centre, in which what changes is the number of F groups on the centre", "Si(SiH₃)–SiH₃, with OH or F on the centre, in which what changes is the number of F groups on the centre", "MF₂ with two M′H₃ groups, one of which leaves, in which what changes is the elements M and M′", "Si(SiH₃)F₂–SiH₃ with each etchant"], "structures_ang": {"the separate cluster": ["F 0.910 0.989 1.767", "Si 0.670 0.075 0.439", "F 2.112 -0.649 0.212", "Si 0.292 1.518 -1.384", "Si -0.909 -1.588 0.980", "H 1.452 2.432 -1.536", "H -0.944 2.298 -1.127", "H 0.124 0.700 -2.611", "H -2.196 -0.929 1.316", "H -0.420 -2.374 2.141", "H -1.090 -2.474 -0.197"], "the reactants' complex": ["F 2.276 0.407 -1.782", "Si 1.103 0.007 -0.690", "F 1.435 1.107 0.469", "Si -0.919 0.511 -1.773", "Si 1.660 -2.162 0.018", "F -1.593 1.510 2.293", "F -0.912 3.574 1.519", "O -0.655 -0.583 1.115", "H -1.748 -0.718 -1.859", "H -0.668 1.008 -3.153", "H -1.658 1.553 -1.018", "H 2.066 -2.141 1.446", "H 0.492 -3.061 -0.153", "H 2.790 -2.699 -0.787", "H -1.223 2.628 1.871", "H -1.406 -1.161 0.918", "H -1.041 0.221 1.567"], "held point 1": ["F 2.010 0.124 -0.461", "Si 0.620 -0.024 -1.318", "F 1.155 -0.010 -2.862", "Si -0.234 -2.176 -0.894", "Si -0.621 1.950 -0.992", "F -1.897 -0.212 0.771", "F -0.738 -0.002 2.735", "O 1.854 0.514 2.507", "H -1.634 -2.277 -1.368", "H -0.128 -2.504 0.546", "H 0.600 -3.138 -1.665", "H -2.013 1.765 -1.466", "H 0.024 3.012 -1.813", "H -0.586 2.361 0.430", "H -1.348 -0.113 1.705", "H 2.052 0.409 1.564", "H 0.886 0.321 2.578"], "intermediate 1": ["F -0.608 1.838 1.807", "Si -0.572 0.428 0.788", "F 0.225 -0.418 1.972", "Si -2.916 0.234 0.709", "Si 0.767 1.595 -0.760", "F 3.518 -0.967 0.321", "F -0.525 -1.070 -0.224", "O 1.756 -2.272 -0.786", "H -3.390 0.401 -0.695", "H -3.358 -1.121 1.150", "H -3.649 1.232 1.538", "H 1.228 0.789 -1.924", "H 0.003 2.755 -1.305", "H 1.977 2.160 -0.095", "H 0.879 -1.848 -0.607", "H 1.864 -2.248 -1.750", "H 2.802 -1.487 -0.139"], "saddle 1": ["F -1.165 1.073 2.339", "Si -0.641 1.550 0.895", "F -1.061 3.106 0.838", "Si -1.701 0.427 -0.859", "Si 0.521 -1.988 1.136", "F 0.950 1.613 1.062", "F 0.888 1.732 -1.823", "O 2.203 -0.169 -1.058", "H -2.879 -0.234 -0.245", "H -2.172 1.475 -1.798", "H -0.846 -0.560 -1.537", "H 0.509 -3.471 0.775", "H -0.987 -1.842 1.330", "H 0.881 -2.148 2.611", "H 1.442 0.938 -1.523", "H 2.367 -0.794 -1.783", "H 1.689 -0.708 -0.358"], "intermediate 2": ["F 1.465 0.506 -1.285", "Si 0.466 -0.647 -1.772", "F 0.111 -0.261 -3.295", "Si -1.423 -1.274 -0.561", "Si 1.090 -0.176 2.143", "F 1.449 -1.917 -1.950", "F -1.128 1.591 -1.363", "O -0.342 2.414 0.762", "H -2.577 -1.155 -1.487", "H -1.245 -2.699 -0.189", "H -1.623 -0.445 0.642", "H 2.541 -0.366 2.585", "H 1.083 -1.279 1.078", "H 0.446 -1.008 3.251", "H -0.786 1.959 -0.463", "H 0.141 1.654 1.262", "H 0.332 3.104 0.640"], "saddle 2": ["F 1.522 0.439 -1.199", "Si 0.423 -0.576 -1.781", "F 0.154 -0.124 -3.305", "Si -1.474 -1.279 -0.630", "Si 1.071 -0.122 2.148", "F 1.347 -1.895 -2.015", "F -0.937 1.456 -1.372", "O -0.383 2.305 0.751", "H -2.613 -1.138 -1.573", "H -1.311 -2.716 -0.293", "H -1.718 -0.497 0.597", "H 2.572 -0.143 2.398", "H 0.992 -1.339 1.230", "H 0.622 -0.801 3.435", "H -0.662 1.891 -0.343", "H 0.127 1.517 1.295", "H 0.267 3.022 0.657"], "the products' complex": ["F -1.841 -0.953 -1.752", "Si -0.843 0.413 -1.557", "F -1.509 1.104 -2.891", "Si 1.145 -0.828 -1.604", "Si -0.674 -1.220 2.251", "F -1.636 0.809 -0.171", "F 0.141 1.844 -1.358", "O 1.206 2.671 1.046", "H 1.951 -0.550 -0.385", "H 1.965 -0.407 -2.776", "H 0.946 -2.299 -1.697", "H -2.108 -0.892 2.431", "H -0.470 -1.889 0.944", "H -0.244 -2.139 3.335", "H 0.822 2.363 0.200", "H 0.141 0.016 2.315", "H 1.009 1.956 1.670"], "saddle 3": ["F 1.522 1.706 0.292", "Si 0.183 2.410 -0.232", "F 0.474 2.816 -1.756", "Si -1.825 1.260 0.087", "Si 0.603 -1.325 -1.438", "F 0.157 3.814 0.552", "F 1.539 -3.430 2.355", "O 0.669 -1.353 1.650", "H -1.746 0.547 1.381", "H -2.880 2.301 0.129", "H -2.048 0.332 -1.041", "H 1.817 -1.969 -2.073", "H -0.516 -2.051 -2.152", "H 0.582 0.000 -2.169", "H -0.250 -1.268 1.952", "H 0.602 -1.322 0.430", "H 1.117 -2.467 2.031"]}, "run_times": ["search by a learned potential (OrbMol-v2) plus a model of solvation, 2 runs (11 to 17 atoms): 17 to 1,121 s each on 16 vCPUs (AMD EPYC).", "convergence of saddles, with the descents to their ends, by B3LYP-D4 in C-PCM water, in PySCF, 6 runs (17 atoms): 254 to 445 s each on 8 vCPUs (AMD EPYC, Intel Xeon).", "relaxation of the lowest candidates by B3LYP-D4 in C-PCM water, in PySCF, 4 runs (17 atoms): 201 to 623 s each on 8 vCPUs (AMD EPYC).", "vibrations by B3LYP-D4 in C-PCM water, in PySCF, 8 runs (17 atoms): 164 to 272 s each on 16 vCPUs (AMD EPYC, Intel Xeon).", "def2-TZVPD single points in PySCF, in four functionals in SMD water, and in ωB97M-V also in C-PCM and a vacuum, 15 runs (2 to 17 atoms): 11 to 361 s each on 4 vCPUs (AMD EPYC).", "relaxation of the lowest candidates by B3LYP-D4 in C-PCM water, in PySCF, 5 runs (2 to 11 atoms): 12 to 71 s each on 4 vCPUs (AMD EPYC).", "vibrations by B3LYP-D4 in C-PCM water, in PySCF, 5 runs (2 to 11 atoms): 7 to 132 s each on 4 vCPUs (AMD EPYC, Intel Xeon).", "search by a learned potential (OrbMol-v2) plus a model of solvation, 4 runs (2 to 8 atoms): 11 to 308 s each on 4 vCPUs (AMD EPYC)."]}